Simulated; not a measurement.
{"formula": "TlMnBr2F", "space_group": "P4/mmm", "property": "refractive index and optical absorption", "method": {"name": "r²SCAN+U+rVV10 by independent particles, moved to HSE06's gap, without excitons, local fields, phonons or spin–orbit coupling", "program": "dft", "known_error": "We have no test on magnets, and in our tests on 54 other crystals with direct gaps over 1.2 eV, it missed the refractive index measured below the gap by 3% on average."}, "notes": ["In a magnet one shift for all transitions is crude, and those within an ion's own shell, which colour many such crystals, are missing. If p, d or f levels of Tl form a band edge, spin–orbit coupling mixes them, which can brighten a weak or forbidden transition, though not one that parity forbids, and can shrink the spread between polarisations.", "The onsets share the error of HSE06's gap. In our tests on 44 magnetic insulators of 3d metals, HSE06 missed the measured gap, mostly an edge of absorption, by 0.7 eV on average, and was usually too wide.", "The remaining notes are on the crystal's structure and ground state.", "In our tests on five chlorides and bromides, the gap in r²SCAN with a U was up to 1.5 eV too narrow. We have tested no fluoride, whose gap may be several eV too narrow.", "With spin–orbit coupling a gap in r²SCAN+U+rVV10 is usually too narrow, so it needn't be nearer the real one than the gap without.", "r²SCAN+U+rVV10 can choose the wrong magnetic order, or give one to a crystal that really has none."], "caution": "Some of these results are doubtful; see the notes after them.", "values": {"refractive_index_at_long_wavelengths": 2.11, "electronic_permittivity": 4.46, "refractive_index_at_589_nm": 2.2, "refractive_index_at_589_nm_by_polarisation": {"across c": 2.23, "along c": 2.13}, "birefringence_at_long_wavelengths": 0.089, "birefringence_at_589_nm": 0.095, "abbe_number": 18, "onset_of_direct_absorption_at_1_per_μm_eV": 3.45, "onset_above_band_gap_eV": 0.65, "onset_of_direct_absorption_at_10_per_μm_eV": 4.43, "direct_absorption_at_589_nm_per_μm": 0, "efficiency_of_an_ideal_solar_cell_0.5_μm_thick_by_direct_absorption_percent": 1.4}, "structure": {"cell": {"a": 5.469, "c": 4.019}, "sites": [["Tl", "1a", 0, 0, 0], ["Mn", "1d", 0.5, 0.5, 0.5], ["Br", "2e", 0, 0.5, 0.5], ["F", "1c", 0.5, 0.5, 0]], "relaxed_in": "r²SCAN+U+rVV10 (U = 1.7 eV on Mn)", "starting_structure": "a calculated one from the Alexandria database"}, "ground_state": {"method": "r²SCAN+U+rVV10", "program": "dft", "energy_above_hull_meV_per_atom": 28, "magnetic_order": "antiferromagnetic"}, "notes_on_the_results": {"notes": ["Every transition is moved up by 0.32 eV, which makes the least direct gap 2.80 eV, as in HSE06. That is also its band gap.", "The transition across r²SCAN+U+rVV10's least direct gap is forbidden or nearly so: its Kane energy 2|p|²/m is under 0.01 eV. The first transition at that point whose mean Kane energy is 1 eV or more lies 0.46 eV higher.", "Direct absorption that is under 1 per μm, but can still matter in a thick piece, begins at the least direct gap of 2.80 eV.", "Some polarisation reaches 1 per μm at 3.28 eV, and at 3.92 eV all of them do, a spread of 0.64 eV. By axis, it is first reached at 3.92 eV across c and 3.28 eV along c.", "Up to 10 eV, the mean ε₂, smoothed by 0.1 eV, has a peak of 8.6 at 5.6 eV.", "Sunlight (AM1.5G) offers 3.1 mA/cm² above the band gap of 2.80 eV, of which a film 500 nm thick on a mirror, with no reflection at its front, absorbs 0.6. With only the radiative loss of a perfect absorber with that gap, a film's efficiency would be 1.4%.", "Spin–orbit coupling, which is left out, narrows the band gap by an estimated 0.33 eV, and may move the onsets by as much. The Abbe number would be lower, with the edge so near to blue light. A solar cell's efficiency could be far from this one."]}, "run_times": {"this_property": ["HSE06 single point with band energies (10 atoms, 3×3×3 k-mesh, bands at 5 k-points, spin-polarised): 26 s on 16 vCPUs (Intel Xeon).", "PBEsol+U single point (10 atoms, 16 k-points, spin-polarised): 7 s on 4 vCPUs (Intel Xeon).", "HSE06 single point (10 atoms, 3×3×3 k-mesh, spin-polarised): 20 s on 16 vCPUs (Intel Xeon).", "r²SCAN+U+rVV10 single point with independent-particle optics (10 atoms, 192 k-points, 48-point k-mesh for the optics, 104 bands, k·p interpolation between the k-points, spin-polarised): 2.7 min on 4 vCPUs (Intel Xeon).", "r²SCAN+U+rVV10 single point with independent-particle optics (10 atoms, 192 k-points, 1 k-point for the optics, 28 empty bands, spin-polarised): 95 s on 4 vCPUs (Intel Xeon).", "Together these used 30 vCPU-minutes."]}}